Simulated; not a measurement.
{"formula": "AgGaS2", "space_group": "I-42d", "property": "the elastic constants, and the bulk, shear and Young's moduli, in a hybrid", "method": {"name": "small strains in a hybrid, starting from the crystal as relaxed in PBE0", "program": "dft", "run_in": "PBE0", "as_run": ["The DFT code strained the relaxed crystal in PBE0. Its stresses are corrected for a coarse k-mesh by runs of r²SCAN."], "in_general": "The crystal is strained slightly along each independent direction, in the hybrid that relaxed it and its own magnetic order. Each cell's atoms are relaxed on a coarse k-mesh, and r²SCAN's change of stress on a fine one corrects for that, except in a magnetic or correlated insulator, or where a strain nearly closes r²SCAN's gap. The moduli are Hill's means at 0 K. The DFT code relaxes the crystal and each strained cell's atoms, and gives the stresses. Our own scripts combine them and fit the constants."}, "notes": ["The DFT code strained the relaxed crystal in PBE0. Its stresses are corrected for a coarse k-mesh by runs of r²SCAN."], "structure": {"cell": {"a": 5.766, "c": 10.441}, "sites": [["Ag", "4a", 0, 0, 0], ["Ga", "4b", 0, 0, 0.5], ["S", "8d", 0.2908, 0.25, 0.125]], "relaxed_in": "PBE0", "starting_structure": "a measured one from the Crystallography Open Database"}, "values": {"bulk_modulus_in_GPa": 66, "shear_modulus_in_GPa": 23, "Young's_modulus_in_GPa": 61}, "notes_on_the_results": {"notes": ["Elastic constants in GPa (atoms relaxed under strains of about 1%, x along a and y in the plane of a and b): C₁₁ = 88.7, C₁₂ = 55.9, C₁₃ = 56.6, C₃₃ = 79.4, C₄₄ = 28.8, C₆₆ = 33.9.", "A polycrystal, by Hill's mean: bulk modulus 66.0 GPa, shear modulus 22.6 GPa, Young's modulus 60.8 GPa, Poisson's ratio 0.35.", "Held at the hybrid's lattice and not its own, and with its atoms relaxed, r²SCAN gives a bulk modulus of 65.9 GPa and a shear modulus of 20.8 GPa."]}, "run_times": {"this_calculation": ["r²SCAN relaxation in a fixed cell for the elastic constants, 3 runs (8 atoms, 5×5×5 k-mesh): from 22 s (3 steps) to 40 s (5 steps) on 4 vCPUs (AMD EPYC), summing to 1.7 min.", "r²SCAN relaxation in a fixed cell for the elastic constants, 2 runs (8 atoms, 5×5×5 k-mesh): 18 s (7 steps) and 26 s (6 steps) on 16 vCPUs.", "PBE0 relaxation in a fixed cell for the elastic constants, 4 runs (8 atoms, 32 k-points): from 58 s (3 steps) to 3.0 min (4 steps) on 16 vCPUs, summing to 7.5 min.", "r²SCAN single point for the elastic constants, 8 runs (8 atoms): from 4 s (32 k-points) to 9 s (5×5×5 k-mesh) on 4 vCPUs (AMD EPYC), summing to 46 s.", "Together these used 2.4 vCPU-hours."]}}